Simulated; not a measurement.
{"formula": "Zr6CoS2", "space_group": "Pnnm", "property": "relaxed structure and formation energy", "method": {"name": "r²SCAN", "program": "dft", "known_error": "On compounds other than oxides and halides in our tests, it missed measured formation enthalpies by 0.06 eV per atom and volumes by 1.6% on average. Its competing phases and elements may have used any of our builds. Put on one zero, their energies agreed within 0.13 meV per atom in nine of ten, but about one magnetic run in fifty ended in another state."}, "notes": ["A learned potential took the relaxation's first steps, and DFT finished it. No distortion of lower symmetry was looked for, except any that an order of spins or orbitals brings, so the crystal may be unstable against one.", "The hull is built from a list of measured and predicted phases of these elements, in the same method. Most of those were relaxed by a learned potential and then loosely by DFT, which in a few left the potential's cell as it was.", "In our tests the cohesive energies of 22 transition metals missed by 0.4 eV per atom on average, and a compound carries its elements' errors in proportion.", "The states at the Fermi level are averaged over about 0.1 eV.", "A label such as Zr1 counts that element's sites, in the structure's order."], "structure": {"cell": {"a": 12.795, "b": 15.513, "c": 3.44}, "sites": [["Zr", "4g", 0.0219, 0.103, 0], ["Zr", "4g", 0.0906, 0.5801, 0], ["Zr", "4g", 0.3047, 0.7044, 0], ["Zr", "4g", 0.3279, 0.4846, 0], ["Zr", "4g", 0.3823, 0.9128, 0], ["Zr", "4g", 0.4131, 0.2517, 0], ["Co", "4g", 0.2598, 0.0924, 0], ["S", "4g", 0.0628, 0.2868, 0], ["S", "4g", 0.1897, 0.8489, 0]], "relaxed_in": "r²SCAN", "before_relaxation": {"source": "a guess, made by putting other elements into another crystal's structure, and relaxing or resizing it with learned potentials", "space_group": "Pnnm", "cell": {"a": 12.758, "b": 15.496, "c": 3.459}, "sites": [["Zr", "4g", 0.0231, 0.1037, 0], ["Zr", "4g", 0.089, 0.5796, 0], ["Zr", "4g", 0.3037, 0.7045, 0], ["Zr", "4g", 0.3302, 0.4846, 0], ["Zr", "4g", 0.3815, 0.9127, 0], ["Zr", "4g", 0.412, 0.2513, 0], ["Co", "4g", 0.2606, 0.0908, 0], ["S", "4g", 0.0628, 0.2862, 0], ["S", "4g", 0.1889, 0.8504, 0]]}}, "values": {"formation_energy_eV_per_atom": -0.908, "energy_above_hull_meV_per_atom": 0, "cohesive_energy_eV_per_atom": 5.88, "band_gap_eV": 0.0, "states_at_fermi_level_per_eV_per_atom": 0.8, "unenhanced_sommerfeld_coefficient_mJ_per_K2_per_mol_of_atoms": 1.89, "density_g_per_cm3": 6.52, "volume_Å3_per_atom": 18.97, "magnetic_order": "none", "dimensions_of_bonding": 3, "is_polar": false, "nearest_neighbours_Å": {"Zr–Co": 2.58, "Zr–S": 2.64}, "neighbours": {"Zr1": "2 S at 2.81 and 2.90 Å, 1 Co at 3.05 Å and 11 Zr at 3.16 to 3.44 Å", "Zr2": "2 Co at 2.58 Å (84° apart), 1 S at 2.85 Å and 11 Zr at 3.13 to 3.44 Å", "Zr3": "2 Co at 2.58 Å, 3 S (1 at 2.68 and 2 at 2.73 Å) and 10 Zr at 3.22 to 3.67 Å", "Zr4": "2 Co at 2.65 Å, 2 S at 2.73 Å and 11 Zr at 3.17 to 3.77 Å", "Zr5": "3 S (1 at 2.66 and 2 at 2.70 Å), 10 Zr at 3.13 to 3.66 Å and 1 Co at 3.20 Å", "Zr6": "4 S at 2.64 Å, 1 Co at 3.16 Å and 11 Zr at 3.16 to 3.77 Å", "Co": "9 Zr (6 at 2.58 to 2.65 and 3 at 3.05 to 3.20 Å)", "S1": "8 Zr at 2.64 to 2.90 Å", "S2": "7 Zr at 2.64 to 2.81 Å"}, "shortest_distances_of_other_pairs_Å": {"Co–Co": 3.44}, "lowest_mixture_of_other_formulas": [{"formula": "Zr2S", "space_group": "Pnnm", "share_of_atoms": 0.533, "formation_energy_eV_per_atom": -1.25, "structure_is_from": "the Materials Project"}, {"formula": "Zr9S2", "space_group": "I4_1/amd", "share_of_atoms": 0.244, "formation_energy_eV_per_atom": -0.687, "structure_is_from": "the Materials Project"}, {"formula": "ZrCo", "space_group": "Pm-3m", "share_of_atoms": 0.222, "formation_energy_eV_per_atom": -0.318, "structure_is_from": "the Materials Project"}], "energy_above_that_mixture_meV_per_atom": -3}, "notes_on_the_results": {"notes": ["Through its 1 to 4 S, each Zr shares a face with 0 to 1 Zr, edges with 0 to 7 Zr, and corners with 7 to 15 Zr (Zr–S–Zr 70 to 144°). That count leaves out Co.", "The formation energy is relative to ω-Zr (lower in r²SCAN than its usual form), ferromagnetic fcc Co (lower in r²SCAN than its usual form) and orthorhombic S₈.", "Learned potentials relaxed some other structures of this formula and put them higher, and DFT didn't calculate them. The nearest is in space group P-62m, and is estimated to lie about 80 meV per atom higher.", "The relaxed crystal is itself among the listed phases, one built by analogy with a form of Zr₆FeS₂.", "No lower state came from starting with parallel or opposed spins."]}, "run_times": {"relaxation_and_ground_state": ["The learned potential PET-OMat, first guess at the structure, which DFT may not use (36 atoms): 10 s on 4 vCPUs (AMD EPYC).", "r²SCAN single point, 14 runs: from 17 s (36 atoms, 72 k-points, light settings) to 4.4 min (72 atoms, 45 k-points, spin-polarised, light settings) on 16 vCPUs, summing to 16 min.", "r²SCAN relaxation (36 atoms, 72 k-points, 6 steps): 59 s on 16 vCPUs (Intel Xeon).", "r²SCAN single point with band energies (36 atoms, 84 k-points, bands at 97 k-points): 2.0 min on 16 vCPUs (Intel Xeon).", "Together these used 5.1 vCPU-hours."]}}